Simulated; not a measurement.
{"formula": "BaAuSn3", "space_group": "I4mm", "property": "orbital make-up of the electronic states", "method": {"name": "r²SCAN, with Löwdin's projections of the states", "program": "our DFT code", "known_error": "In our tests on 61 crystals, our DFT code and VASP agreed within 0.05 eV on a centre and 1 point on a share nine times in ten, but another choice of orbitals often changes a share by 10 to 60% of itself, and typically moves a centre by 0.1 eV, or by 0.3 for an early metal's d and 0.7 for a metal's p."}, "notes": ["Our DFT code projects the states on free atoms' orbitals, made orthogonal by Löwdin's method, and our own script averages over energy, so counts and shares are approximate.", "A shell's centre is the mean energy of the middle 80% of its filled states, over all its element's atoms, and its marks are the means around their 10% and 90% points. Its count includes its share of the bonds, so a formally empty shell has one too.", "Energies are from the Fermi level, and states are counted down to −12 eV, or −17 for Ba 5p, Sn 5s and Sn 5p. A shell may have gaps between its marks, so its centre is a mean and needn't be a level. Weight in a distant band can pull a mark far out, and the centre too.", "Densities of states are of both spins, and are converged to about 5%, except beside narrow peaks and in dips. Those at the Fermi level are averaged over about 0.1 eV, so beside a steep edge they take in its tail.", "The rest of the states lies in shells that aren't named, such as most elements' outer s, or in no orbital, as between the atoms. Most metals' empty p shells aren't projected on, so their neighbours' counts and shares take in part of that weight.", "The empty d shell of Ba is projected on for the shares, and not for the counts.", "The d shell of Ba is wide enough to take in part of the neighbours' states, so its weight at the Fermi level can be too high.", "These states are calculated without spin–orbit coupling, which would split Au 5d, Ba 5p and Sn 5p."], "values": {"filled_shells": {"Ba 5p": {"electrons_per_atom": 6.0, "centre_eV": -14.39, "lower_mark_eV": -14.5, "upper_mark_eV": -14.1}, "Au 5d": {"electrons_per_atom": 9.6, "centre_eV": -5.25, "lower_mark_eV": -6.2, "upper_mark_eV": -4.0}, "Sn 5s": {"electrons_per_atom": 1.6, "centre_eV": -7.34, "lower_mark_eV": -10.0, "upper_mark_eV": -2.4}, "Sn 5p": {"electrons_per_atom": 2.9, "centre_eV": -3.12, "lower_mark_eV": -7.6, "upper_mark_eV": -0.7}}, "states_at_the_fermi_level_per_eV_per_atom": 0.23, "mean_states_per_eV_per_atom_in_ranges_from_the_fermi_level": {"−1.5 to 0 eV": 0.38, "−0.3 to 0 eV": 0.26, "0 to 0.3 eV": 0.23, "0 to 1.5 eV": 0.44}, "shares_at_the_fermi_level_percent": {"Sn 5p": 64, "Ba 5d": 13, "Sn 5s": 10, "Au 5d": 4, "the rest": 9}, "states_at_the_fermi_level_per_eV_per_atom_of_its_element": {"Ba 5d": 0.15, "Au 5d": 0.047, "Sn 5s": 0.04, "Sn 5p": 0.25}}, "structure": {"cell": {"a": 5.059, "c": 11.176}, "sites": [["Ba", "2a", 0, 0, 0], ["Au", "2a", 0, 0, 0.355], ["Sn", "2a", 0, 0, 0.5995], ["Sn", "4b", 0, 0.5, 0.2482]], "relaxed_in": "r²SCAN", "starting_structure": "a measured one from the Crystallography Open Database"}, "ground_state": {"method": "r²SCAN", "program": "our DFT code", "energy_above_hull_meV_per_atom": 0, "magnetic_order": "none"}, "notes_on_the_results": {"notes": ["Within 1.5 eV of the Fermi level the density of states, per eV and atom and averaged over about 0.1 eV, is highest (0.76) at +1.10 eV. Within 1.5 eV of the Fermi level it is lowest (0.22) at +0.05 eV."]}, "run_times": {"this_property": ["Our DFT code, r²SCAN single point with density of states, 2 runs (5 atoms, 8×8×8 k-mesh, 14×14×14 k-mesh for the density of states): 53 to 55 s each on 4 vCPUs (AMD EPYC).", "Of these, the runs added for the analysis of the shells used 3.7 vCPU-minutes.", "Of these, the runs added for the analysis of the Fermi level used 3.5 vCPU-minutes."]}}